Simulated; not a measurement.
{"material": "amorphous Zn₃₇Sn₃₄Ga₂₉ oxide", "family": "amorphous oxide semiconductors", "design": {"base": "Zn", "second": "Ga", "second_percent": 29, "third": "Sn", "third_percent": 34, "fourth": null, "fourth_percent": 0}, "nominal_atomic_percent": {"Ga": 11.67, "O": 59.76, "Sn": 13.68, "Zn": 14.89}, "method": "One cell of this glass, which learned potentials quenched from the melt and DFT then relaxed. One cell's values scatter about the glass's. Springs kept the hot anions from pairing. So fast a quench leaves more disorder than a real glass has, and the composition may really crystallise or unmix. VASP then calculated the cells in r²SCAN+rVV10 at one k-point, without spin. A cell counts as relaxed if no force is over 0.15 eV/Å. A learned potential proposes how the ions follow a strain or a field, and directions in which it slides are pinned. That can leave one cell's modulus a fifth too high. The moduli are Voigt's averages, an upper bound. Neighbours are counted within 1.32 times the cation's usual distance to its three nearest anions, and their means are over the cations. The mean bond length averages each kind of bond's median. The formation energy is from the elements' crystals and molecules, whose runs had their own cutoff and k-meshes, with no correction. The electrons' responses are plain r²SCAN's. The spectrum is of independent electrons on a finer mesh, with the empty bands raised by HSE06's shift. Tauc's line is fitted where α is 30,000 to 200,000 per cm, and no gap is given where it ends well below the cells' lowest transitions. The index is at 633 nm, from ε∞ in a finite field, with that spectrum's dispersion.", "check_against_measurements": {"summary": "Against measurements on dense films and bulk glasses of oxides and oxynitrides, this method's mean error, and its root-mean-square error in a change, were: density 1% low and 5% (45 cases); Young's modulus 18% low and 21% (29 cases); index 1% high and 3% (34 cases); dielectric constant κ 3% low and 37% (76 cases); Tauc gap 13% low and 23% (31 cases, and 1 with no value). Over amorphous materials of all sorts, they were 1% high and 2% for 50 bond lengths, and 1% high and 13% for 53 coordination numbers. No formation energy or thermal conductivity was compared.", "properties": {"density": {"bar": "met", "least_change_taken_as_resolved": "12%"}, "Young's modulus": {"bar": "missed, with an error in a change of 21% (23% among films), against a bar of 11% and 64% for predicting no change", "least_change_taken_as_resolved": "26%"}, "refractive index": {"bar": "missed, with an error in a change of 4.1% among films, against a bar of 3.5% and 19% for predicting no change", "least_change_taken_as_resolved": "7%"}, "dielectric constant κ": {"bar": "missed, with an error in a change of 37% (45% among films), against a bar of 15% and 90% for predicting no change", "least_change_taken_as_resolved": "57%"}, "mean bond length": {"bar": "missed, with an error in a change of 2.7% among films, against a bar of 2% and 22% for predicting no change", "least_change_taken_as_resolved": "4%"}, "mean coordination number": {"bar": "missed, with an error in a change of 13% (15% among films), against a bar of 10% and 69% for predicting no change", "least_change_taken_as_resolved": "17%"}}}, "atoms_in_the_cell": {"Ga": 12, "O": 61, "Sn": 14, "Zn": 15}, "density_g_per_cm3": 6.047, "youngs_modulus_gpa": 124.968, "mean_coordination": 5.024, "mean_bond_length_angstrom": 2.001, "formation_energy_ev_per_atom": -1.785, "bulk_modulus_gpa": 112.678, "shear_modulus_gpa": 47.511, "failures": [], "structure_from_the_learned_potential": {"cubic_cell_side_angstrom": 10.725, "positions_angstrom": {"Ga": [[3.942, 3.585, 5.008], [4.56, 8.754, 4.241], [5.581, 1.932, 2.248], [9.165, 5.993, 9.93], [5.06, 0.469, 10.202], [6.492, 3.75, 10.305], [2.461, 1.684, 2.671], [1.721, 1.197, 5.336], [10.493, 6.42, 3.19], [9.717, 2.942, 6.572], [8.426, 1.315, 4.472], [7.482, 7.207, 3.184]], "O": [[9.07, 7.826, 10.283], [3.137, 9.028, 8.276], [8.413, 10.549, 9.173], [10.268, 4.517, 2.606], [1.966, 3.737, 0.769], [0.587, 5.807, 4.841], [5.151, 7.355, 9.495], [0.733, 1.811, 2.005], [0.593, 2.601, 5.616], [6.897, 5.426, 2.941], [10.188, 1.908, 10.056], [0.842, 9.464, 1.288], [1.875, 0.608, 10.008], [0.154, 8.358, 3.807], [7.879, 4.947, 10.67], [2.428, 3.065, 3.894], [2.1, 0.12, 3.721], [2.488, 7.631, 0.007], [8.563, 6.225, 4.866], [9.077, 6.956, 2.143], [2.429, 5.353, 9.144], [5.828, 10.526, 8.657], [8.778, 3.062, 4.879], [9.953, 0.399, 4.207], [5.658, 4.518, 8.859], [5.146, 2.408, 4.048], [6.335, 0.545, 0.876], [1.512, 6.582, 2.342], [2.806, 8.165, 4.802], [5.895, 3.507, 1.319], [3.998, 5.265, 4.035], [8.845, 10.323, 1.381], [7.258, 1.214, 3.071], [4.586, 7.027, 6.966], [4.695, 9.685, 6.069], [6.395, 8.2, 1.662], [3.768, 8.4, 2.499], [1.205, 10.544, 6.467], [9.782, 8.375, 6.53], [4.052, 9.724, 0.038], [8.136, 3.092, 7.545], [7.21, 8.563, 7.425], [6.017, 7.645, 4.497], [5.914, 4.439, 5.589], [3.861, 1.532, 1.567], [9.645, 1.126, 7.25], [4.393, 2.065, 9.605], [1.755, 2.39, 8.21], [4.101, 5.881, 0.938], [0.241, 9.549, 8.959], [3.484, 4.275, 6.85], [8.807, 2.685, 1.371], [5.302, 10.361, 3.641], [7.366, 0.353, 5.794], [10.721, 5.217, 10.635], [8.043, 8.974, 3.747], [10.517, 4.578, 7.155], [5.723, 1.927, 7.044], [9.068, 6.562, 8.161], [7.117, 2.105, 9.691], [3.461, 1.619, 5.897]], "Sn": [[0.477, 0.871, 8.516], [2.072, 9.401, 10.015], [10.685, 3.306, 0.871], [7.489, 1.128, 7.831], [2.033, 5.728, 0.442], [4.581, 7.857, 0.687], [4.2, 5.756, 8.426], [5.202, 8.77, 7.95], [1.861, 8.812, 2.925], [9.046, 8.684, 8.476], [6.98, 10.028, 2.405], [9.888, 6.298, 6.331], [8.431, 1.129, 0.107], [5.309, 0.829, 5.363]], "Zn": [[6.446, 3.823, 7.246], [1.613, 4.195, 7.605], [0.505, 3.697, 4.066], [3.758, 2.263, 7.784], [7.562, 4.511, 4.606], [10.483, 9.645, 5.278], [10.497, 0.218, 2.382], [7.506, 8.86, 5.58], [8.225, 4.537, 1.849], [2.394, 6.227, 4.222], [5.235, 6.165, 5.37], [2.802, 2.255, 10.583], [5.051, 4.99, 2.355], [9.76, 8.524, 1.181], [2.593, 9.212, 6.471]]}}, "structure_relaxed_by_dft": {"cubic_cell_side_angstrom": 10.695, "positions_angstrom": {"Ga": [[3.907, 3.543, 4.99], [4.542, 8.724, 4.243], [5.598, 1.911, 2.251], [9.109, 5.947, 9.877], [4.949, 0.528, 10.27], [6.395, 3.709, 10.253], [2.474, 1.629, 2.538], [1.732, 1.246, 5.238], [10.441, 6.379, 3.198], [9.697, 2.963, 6.606], [8.442, 1.317, 4.49], [7.467, 7.185, 3.179]], "O": [[9.071, 7.787, 10.245], [3.099, 8.954, 8.254], [8.359, 10.501, 9.155], [10.238, 4.478, 2.609], [1.972, 3.719, 0.803], [0.574, 5.781, 4.862], [5.152, 7.349, 9.477], [0.734, 1.757, 1.922], [0.667, 2.678, 5.739], [6.868, 5.406, 2.941], [10.174, 1.887, 10.007], [0.856, 9.413, 1.261], [1.923, 0.581, 9.926], [0.14, 8.339, 3.793], [7.814, 4.907, 10.61], [2.365, 2.907, 3.893], [2.12, 0.08, 3.657], [2.477, 7.584, 0.01], [8.555, 6.215, 4.834], [9.046, 6.923, 2.124], [2.417, 5.327, 9.123], [5.727, 10.554, 8.677], [8.831, 3.079, 4.864], [10.017, 0.46, 4.228], [5.631, 4.544, 8.809], [5.127, 2.395, 4.029], [6.353, 0.529, 0.872], [1.498, 6.556, 2.346], [2.784, 8.128, 4.806], [5.907, 3.495, 1.337], [3.945, 5.205, 4.013], [8.841, 10.275, 1.383], [7.27, 1.211, 3.087], [4.587, 7.027, 6.944], [4.679, 9.668, 6.06], [6.391, 8.175, 1.666], [3.766, 8.341, 2.503], [1.228, 10.584, 6.45], [9.796, 8.354, 6.536], [4.013, 9.675, 0.06], [8.108, 3.091, 7.541], [7.178, 8.605, 7.42], [6.007, 7.619, 4.497], [5.911, 4.419, 5.543], [3.924, 1.465, 1.497], [9.614, 1.121, 7.233], [4.418, 2.175, 9.613], [1.795, 2.449, 8.312], [4.097, 5.845, 0.923], [0.232, 9.515, 8.922], [3.473, 4.278, 6.802], [8.784, 2.653, 1.372], [5.305, 10.326, 3.633], [7.355, 0.362, 5.789], [10.68, 5.187, 10.601], [8.043, 8.961, 3.755], [10.467, 4.615, 7.218], [5.724, 1.948, 7.011], [8.927, 6.536, 8.111], [7.108, 2.094, 9.667], [3.465, 1.62, 5.901]], "Sn": [[0.511, 0.862, 8.449], [2.04, 9.343, 9.991], [10.643, 3.294, 0.865], [7.442, 1.126, 7.834], [2.02, 5.701, 0.452], [4.584, 7.825, 0.695], [4.174, 5.782, 8.411], [5.172, 8.784, 7.957], [1.858, 8.763, 2.909], [9.01, 8.663, 8.455], [6.983, 9.997, 2.402], [9.845, 6.296, 6.327], [8.419, 1.11, 0.1], [5.301, 0.829, 5.348]], "Zn": [[6.447, 3.865, 7.216], [1.609, 4.182, 7.496], [0.442, 3.652, 4.096], [3.819, 2.3, 7.76], [7.561, 4.488, 4.579], [10.472, 9.624, 5.276], [10.472, 0.186, 2.382], [7.443, 8.841, 5.565], [8.137, 4.493, 1.807], [2.371, 6.202, 4.24], [5.204, 6.134, 5.35], [2.66, 2.379, 10.295], [5.026, 4.96, 2.358], [9.751, 8.475, 1.174], [2.58, 9.212, 6.45]]}}, "run_times": ["melt and quench on the learned potential PET-MAD-S 1.6 (with VASP's single points, to correct its pressure), 6 runs (102 to 104 atoms): 2,665 to 6,341 s each on 16 vCPUs (AMD EPYC, Intel Xeon).", "r²SCAN+rVV10 relaxation in VASP, 6 runs (102 to 104 atoms): 816 to 2,282 s each on 16 vCPUs (AMD EPYC, Intel Xeon).", "r²SCAN response to a field in VASP, 4 runs (102 to 104 atoms): 2,271 to 3,499 s each on 16 vCPUs (AMD EPYC, Intel Xeon).", "r²SCAN+rVV10 force constants in VASP, 4 runs (102 to 104 atoms): 1,429 to 2,599 s each on 16 vCPUs (AMD EPYC, Intel Xeon).", "r²SCAN+rVV10 elastic constants in VASP, 6 runs (102 to 104 atoms): 2,315 to 4,612 s each on 16 vCPUs (AMD EPYC, Intel Xeon).", "HSE06 levels in VASP, 4 runs (102 to 104 atoms): 328 to 449 s each on 16 vCPUs (AMD EPYC, Intel Xeon).", "r²SCAN optical spectrum in VASP, 4 runs (102 to 104 atoms): 1,276 to 3,237 s each on 16 vCPUs (AMD EPYC, Intel Xeon)."]}